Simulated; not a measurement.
{"formula": "InBr", "space_group": "Cmcm", "property": "the electronic and static permittivities, Born charges and optical vibrations at Γ", "method": {"name": "the dielectric response, starting from the crystal as relaxed in PBE0", "program": "our DFT code", "run_in": "PBE0", "by_quantity": ["birefringence: PBE0, of the electrons alone, at long wavelengths; in size", "refractive index: PBE0, of the electrons alone, at long wavelengths"], "in_general": "Perturbation theory gives the electronic permittivity and, except in most magnets, the Born charges. Where it can't take the ground state's functional, another stands in. Harmonic vibrations give the ions' part. Against measurements, r²SCAN's electronic permittivity was typically 5% off (HSE06's 2%), at worst 31% high or 66% low, and the top frequency 3%. Across 120 crystals, r²SCAN's static permittivity was typically 4% off below 20, and 21% above. Our DFT code gives the electrons' response and force constants. A repeat uses VASP. Our own scripts take slopes where runs give only forces or Berry phases, impose symmetry and sum rules, find the modes, and apply Gonze and Lee's formulas.", "caveats": ["Our DFT code calculated the response to a field and the vibrations at Γ by perturbation theory in PBE0, for the relaxed crystal. The field's k-mesh was a little too coarse. So the response is corrected by two thirds of the change that r²SCAN shows from that mesh to a converged one, since HSE06's electronic permittivity changed by about that share in our tests."]}, "structure": {"cell": {"a": 4.591, "b": 12.651, "c": 4.666}, "sites": [["In", "4c", 0, 0.1123, 0.25], ["Br", "4c", 0, 0.35, 0.25]], "relaxed_in": "PBE0", "starting_structure": "a measured one from the Crystallography Open Database"}, "values": {"electronic_permittivity": 5.98, "static_permittivity": 43.0, "refractive_index": 2.445, "birefringence": 0.181, "lowest_optical_vibration_at_Γ_in_cm⁻¹": 23, "highest_vibration_at_Γ_without_the_longitudinal_shift_in_cm⁻¹": 88, "highest_vibration_at_Γ_with_the_longitudinal_shift_in_cm⁻¹": 135}, "notes_on_the_results": {"notes": ["Our DFT code calculated the response to a field and the vibrations at Γ by perturbation theory in PBE0, for the relaxed crystal. The field's k-mesh was a little too coarse. So the response is corrected by two thirds of the change that r²SCAN shows from that mesh to a converged one, since HSE06's electronic permittivity changed by about that share in our tests. Uncorrected, its mean is 5.91.", "Electronic permittivity ε∞, with the ions held: 5.46 along a, 6.13 along b and 6.34 along c, with a mean of 5.98. Well below the gap and above the vibrations, the mean gives a refractive index of 2.445, and the birefringence is 0.181. Light that passes straight through the layers has indices of 2.337 and 2.518, which differ by 0.181.", "Born charges in e, as means over directions: In +2.20, Br −2.20.", "Static permittivity, with the ions free and the cell held: 39.7 along a, 22.1 along b and 67.3 along c, with a mean of 43.0. For a field straight across the layers it is 22.1. Of the 37.0 that the ions add to the mean, 20.3 comes from the vibration at 35 cm⁻¹ (kinetic energy 59% Br and 41% In), 11.4 from that at 44 cm⁻¹ (59% Br and 41% In) and 5.31 from that at 71 cm⁻¹ (59% Br and 41% In). The polar vibrations' mean frequency, weighted by what each adds and taken over inverse squares, is 40 cm⁻¹.", "Optical vibrations at Γ, without the longitudinal shift, in cm⁻¹: 23, 35*, 40, 44*, 58, 60, 63, 71*, 88. Those marked * are infrared-active. The lowest one's kinetic energy is 100% In, and the highest one's 52% In and 48% Br. With the field that a long polar wave brings, the highest frequency in any direction is 135 cm⁻¹, and that vibration's kinetic energy is 59% Br and 41% In."]}, "run_times": {"this_calculation": ["Our DFT code, PBE0 DFPT Γ-point phonons with their ground state (4 atoms, 144 k-points): 4.1 min on 32 vCPUs (AMD EPYC).", "Our DFT code, PBE0 single point (4 atoms, 36 k-points): 10 s on 16 vCPUs (AMD EPYC).", "Our DFT code, PBE0 DFPT permittivity and Born charges with their ground state (4 atoms, 36 k-points): 84 s on 16 vCPUs (AMD EPYC).", "Our DFT code, PBE0 DFPT permittivity and Born charges with their ground state (4 atoms, 144 k-points): 7.6 min on 32 vCPUs (AMD EPYC).", "Our DFT code, r²SCAN DFPT permittivity and Born charges with their ground state, 3 runs (4 atoms): from 32 s (36 k-points) to 92 s (120 k-points, 480-point k-mesh for the field's response in a reduced basis) on 4 vCPUs, summing to 3.3 min.", "Together these used 6.9 vCPU-hours."]}}